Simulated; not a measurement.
{"step": "SiHCl3* → SiHCl2* + Cl*", "covered_by": "CH2CHCH2*, 2 in the cell, or 1.7 a nm²", "face": "NiSi(111)", "about": "Part of a network of reactions for the thermal atomic layer deposition of NiSi on itself. The slab was cut from the crystal at rev-vdW-DF2's lattice (a = 5.156, b = 3.364, c = 5.600 Å), and is 8.2 Å thick, with its lowest 57% of atoms held and Ni and Si outermost. In rev-vdW-DF2 it had the lowest surface energy, by only 1 to 3%, of 39 endings of 9 low-index faces that aren't polar, each in its smallest cell, at chemical potentials midway between those of the film's equilibria with its two neighbouring solids. In rev-vdW-DF2's tests of this slab with Cl, CO and an adatom, a finer k-mesh than the energies' moved an energy of adsorption by up to 0.01 eV (0.8%), a wider cell (where the site was the same) by 0.009 eV (0.7%), and more held layers by 0.03 eV (2.3%), where the percentages are of those energies' mean size.", "method": "Plane-wave PAW DFT in our DFT code. rev-vdW-DF2 made the structures and vibrations, from starts that learned potentials proposed, and r²SCAN+rVV10, optB88-vdW and RPBE are single points on those structures. optB88-vdW is close kin to rev-vdW-DF2, so their agreement shows little. RPBE has no dispersion, so it binds large fragments too weakly, to the slab and to each other. A star marks what is adsorbed. Energies are electronic, with no zero-point energy unless they say so. PET-MAD ran with D3 dispersion. The slab is Ni42Si48, with its lowest 51 atoms held, in a cell of 1.16 nm² by 27.5 Å, with a dipole correction. Its k-mesh is 2×2 shifted for structures and 3×3 shifted for energies, which are extrapolated from a Gaussian smearing of 0.2 eV. Each energy had a search for lower electronic states. rev-vdW-DF2's also tested for a magnet, and the other methods have spin only where it found one. In a bond or a structure the slab's atoms are marked (s) and the layer's (l), and z is from the slab's highest atom under the layer alone. Atoms count as bonded within 1.22 times the sum of their covalent radii plus 0.1 Å, and hollows of different stacking aren't told apart. Wavenumbers are with the slab held still, so by the reduced mass the stretch of a bond to one of its atoms is too low, by up to about half where that atom is much the lighter. The layer is held still too, so the stretch of a heavy atom's bond to one of its light atoms can be several times too low. The layer's copies are spectators, and whatever the equation names is added to them. Every structure has that same count, which stay whole on the slab but are arranged anew, and its energy is taken against the layer alone, as its own search arranged it, which needn't be the lowest way. What is added can squeeze the spectators into the rest of a small cell, which can cost more than on a wide face at this coverage. Only a metal atom that is added, bare or in a complex, may bond to spectators, and not if one of its ligands is their like. Any other bond to one counts as another species, and so as another step. Whether such a layer would form, or last at a process's temperature, isn't tested here. Each reactant and product is at its lowest found, in a cell of its own with the whole layer. But SiHCl3* was sought by landing the free molecule, so a lower form may lie behind a barrier. A path may pass through such a form, and the values still count from the given one.", "the_layer_alone_in_rev-vdW-DF2": {"copies_by_their_bonds": {"C to 1 Si (×3)": 2}}, "search": "The learned potential PET-MAD began 18 scans and 40 guesses with the bonds half made, tried tops in 64 further arrangements of the spectators, and refined the lowest. A further search put DFT's top on the clean face among the spectators. DFT tried only the lowest few paths, and a lower one may exist. Moves between sites, of the spectators too, are taken to be faster than the step.", "known_errors": ["Against 15 barriers of small molecules on Ru, Rh, Ir and NiAl, derived from measurements (three are those of functionals that match molecular beams, one of them RPBE), the mean absolute error was 0.41 eV (46% of the mean size) in rev-vdW-DF2, 0.50 (55%) in r²SCAN+rVV10, 0.35 (39%) in optB88-vdW and 0.16 (18%) in RPBE. On average rev-vdW-DF2 put the 7 from the gas 0.56 eV (77%) too low, the 5 splittings on the surface 0.29 eV (31%) too low and the 3 recombinations 0.28 eV (22%) too high. In rev-vdW-DF2, 29 differences between them of over 0.2 eV (0.87 on average) were 58% off, and 86% had the right sign. So rev-vdW-DF2 missed our pass mark (0.2 eV and 25%, with differences under 50% off and 85% right in sign). RPBE met it. Trends between faces are barely tested. No measured case had a halogen, a precursor or a large ligand, or was on Mo or a silicide.", "That check is of clean faces. Among spectators only two values were checked, water's binding among O on Ru and CO's barrier to burning among O on Rh (with 0.44 of a layer, against the measured 0.5), and the mean absolute error was 0.18 eV (20% of the mean size) in rev-vdW-DF2, 0.33 (37%) in r²SCAN+rVV10, 0.18 (21%) in optB88-vdW and 0.27 (30%) in RPBE. These are too few for a pass.", "A lower arrangement may exist. A fragment that is no step's reactant has seldom had such a start.", "Of 161 random states and tops on covered faces, a search twice as long from another seed found one lower by over 0.1 eV for 29 (18%), by 1.12 eV at most, and only a higher one for 25. It found one for 1 of the 2 that had none.", "In 14 random cases with no spin in the narrower cells, VASP's r²SCAN+rVV10 gave the saddles' heights over their two ends within 0.008 eV of this program's on average (1.0% of their mean size), and 0.04 eV at worst."], "outcome": "The top is a saddle that was converged on DFT's forces, with a negative curvature along its mode. DFT relaxations from its two sides gave the structures before and after it. Those could stop at 0.05 eV/Å, so either may be a shelf and no true minimum. The saddle's mode hardly changes the reacting Si–Cl distance, so it's mainly another motion, such as a turn, a slide or an approach to the slab.", "top_above_the_reactants_eV": {"covered": {"rev-vdW-DF2": 0.19, "r²SCAN+rVV10": 0.16, "optB88-vdW": 0.29, "RPBE": 0.63, "range": "0.47 eV, 148% of their mean size (0.13 eV without RPBE)"}}, "top_above_the_free_molecule_eV": {"covered": {"rev-vdW-DF2": -0.25, "r²SCAN+rVV10": -0.3, "optB88-vdW": -0.28, "RPBE": 0.89, "range": "1.19 eV, 277% of their mean size (0.05 eV without RPBE)", "signs": "differ, but only by RPBE's"}}, "top_above_the_products_eV": {"covered": {"rev-vdW-DF2": 1.68, "r²SCAN+rVV10": 1.8, "optB88-vdW": 1.76, "RPBE": 1.9, "range": "0.22 eV, 12% of their mean size (0.12 eV without RPBE)"}}, "reaction_energy_eV": {"covered": {"rev-vdW-DF2": -1.49, "r²SCAN+rVV10": -1.65, "optB88-vdW": -1.47, "RPBE": -1.27, "range": "0.38 eV, 26% of their mean size (0.18 eV without RPBE)", "signs": "agree"}, "clean": {"rev-vdW-DF2": -1.39, "r²SCAN+rVV10": -1.56, "optB88-vdW": -1.38, "RPBE": -1.21}}, "rates": {"about": "By transition-state theory, at kT/h over the highest in free energy of the top and the two sides, with no tunnelling, diffusion or count of equivalent paths. Where two fragments meet, a constant is per site, and is to be multiplied by both coverages. The adsorbate's atoms vibrate harmonically on a rigid slab, with imaginary modes and those under 50 cm⁻¹ raised to that, which understates the entropy of what is loosely bound. They leave out the layer's own vibrations and the entropy of its arrangements.", "°C": [200, 300, 400], "forward": {"rev-vdW-DF2_zero_point_change_to_the_top_eV": -0.03, "rev-vdW-DF2_prefactor_over_the_top_at_300_°C_per_s": "3.9e+11", "log10_rate_constant_per_s": {"rev-vdW-DF2": [9.8, 10.1, 10.4], "r²SCAN+rVV10": [10.2, 10.4, 10.6], "optB88-vdW": [8.8, 9.3, 9.6], "RPBE": [5.2, 6.3, 7.1], "range": [5.0, 4.1, 3.5], "range_without_RPBE": [1.4, 1.1, 1.0]}}, "backward": {"rev-vdW-DF2_zero_point_change_to_the_top_eV": -0.01, "rev-vdW-DF2_prefactor_over_the_top_at_300_°C_per_s": "9.3e+11", "log10_rate_constant_per_s": {"rev-vdW-DF2": [-5.9, -2.8, -0.6], "r²SCAN+rVV10": [-7.2, -3.8, -1.5], "optB88-vdW": [-6.8, -3.5, -1.2], "RPBE": [-8.2, -4.7, -2.2], "range": [2.3, 1.9, 1.6], "range_without_RPBE": [1.3, 1.0, 0.9]}}, "from_the_gas": {"about": "Of an ideal gas that is trapped at every collision, and then either leaves or takes this step, on 15 sites a nm². It assumes a free way to where the path begins, which may be a ready hole in the layer, so the real chance may be orders of magnitude lower.", "collisions_per_site_and_s_at_10_Pa": [6900.0, 6300.0, 5800.0], "log10_chance_per_collision_if_the_way_in_is_free": {"rev-vdW-DF2": [-2.0, -2.3, -2.5], "r²SCAN+rVV10": [-1.4, -1.8, -2.1], "optB88-vdW": [-1.6, -2.0, -2.2], "RPBE": [-14.1, -12.3, -11.0], "range": [12.7, 10.5, 8.9], "range_without_RPBE": [0.6, 0.5, 0.4]}}}, "in_rev-vdW-DF2": {"apart": {"SiHCl3*": "it lies clear of the slab", "Cl*": "Cl to 1 Si", "SiHCl2*": "Si to 1 Si"}, "along_the_path": {"before": {"eV_against_the_top_on_the_structures_mesh": -0.2, "parting_Si2–Cl5_Å": 2.05, "bonded": "no bond to the slab"}, "top": {"eV_against_the_top_on_the_structures_mesh": 0.0, "parting_Si2–Cl5_Å": 2.07, "bonded": "Si to 1 Ni; H to 1 Ni"}, "after": {"eV_against_the_top_on_the_structures_mesh": -1.11, "parting_Si2–Cl5_Å": 3.6, "bonded": "Si to 1 Ni and 1 Si; H to 1 Ni; Cl to 1 Si"}}, "at_the_top": {"bonds_to_the_slab_Å": {"Si2–Ni(s)": [2.73], "H3–Ni(s)": [1.64]}, "own_bonds_Å": {"Cl1–Si2": 2.08, "Si2–H3": 1.56, "Si2–Cl4": 2.06, "Si2–Cl5": 2.07}, "bader_charge_e": -0.13, "bader_charges_e": {"Cl1": -0.72, "Si2": 2.63, "H3": -0.56, "Cl4": -0.74, "Cl5": -0.74}, "work_function_eV": {"the_layer_alone": 4.2, "with_it": 4.44}, "wavenumbers_cm-1": "91i 30 38 63 97 112 157 181 215 403 456 507 547 1270 1648", "to_the_nearest_spectators_Å": ["Cl1–H(l) 2.59", "Cl5–H(l) 3.15"], "structure_Å": "Cl1 0.00 0.00 4.11; Si2 0.39 -1.15 2.42; H3 -0.60 -0.43 1.46; Cl4 -0.27 -3.04 2.89; Cl5 2.46 -1.15 2.39; Ni(s) -0.32 -0.61 -0.15; H(l) -1.57 1.32 2.53; H(l) 2.74 1.93 1.84"}}, "notes": ["In RPBE the reactant lies above the free molecule at this structure, so barriers and rates from that state mean little there."], "doubts": ["The barrier to getting through the layer from the gas has no estimate here, and may be what limits this step."], "run_times": ["a search for a fragment's layers with the learned potential PET-MAD (154 atoms): 4,420 s on 16 vCPUs (AMD EPYC).", "anneals by molecular dynamics, and relaxations with a learned potential, and not DFT (106 atoms): 54 s on one shared H100.", "relaxations with a learned potential, and not DFT (106 atoms): 1 s on one shared H100.", "rev-vdW-DF2 relaxation of a slab in our DFT code, 3 runs (106 atoms): 80 to 129 s each on 16 vCPUs (AMD EPYC, Intel Xeon).", "rev-vdW-DF2 single point on a slab in our DFT code, with a search for lower electronic states, 3 runs (106 to 111 atoms): 76 to 653 s each on 16 vCPUs (AMD EPYC, Intel Xeon).", "a search for a fragment's poses with the learned potential PET-MAD (95 atoms): 574 s on 16 vCPUs (AMD EPYC).", "a search for a step's saddles with the learned potential PET-MAD, 3 runs (95 to 111 atoms): 825 to 3,088 s each on 16 vCPUs (AMD EPYC, Intel Xeon).", "a search for a fragment's poses among spectators with the learned potential PET-MAD (111 atoms): 358 s on 16 vCPUs (Intel Xeon).", "rev-vdW-DF2 search for a saddle and its ends in our DFT code, with the learned potential PET-MAD choosing the steps, 3 runs (111 atoms): 649 to 914 s each on 16 vCPUs (AMD EPYC, Intel Xeon).", "r²SCAN+rVV10 single point on a slab in our DFT code, with a search for lower electronic states, 2 runs (106 to 111 atoms): 163 to 193 s each on 16 vCPUs (AMD EPYC).", "optB88-vdW single point on a slab in our DFT code, with a search for lower electronic states, 2 runs (106 to 111 atoms): 52 to 64 s each on 16 vCPUs (AMD EPYC).", "RPBE single point on a slab in our DFT code, with a search for lower electronic states, 2 runs (106 to 111 atoms): 72 to 158 s each on 16 vCPUs (AMD EPYC, Intel Xeon).", "rev-vdW-DF2 force constants of an adsorbate by finite differences in our DFT code (111 atoms): 430 s on 16 vCPUs (AMD EPYC)."]}